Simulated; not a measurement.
{"formula": "Cu3AsTe4", "space_group": "Pmn2_1", "property": "electric field gradients and quadrupole couplings", "method": {"name": "r²SCAN+rVV10", "program": "dft", "known_error": "In our tests on 74 crystals, 83 quadrupole couplings of various elements lay typically 10% from the measured ones, and within 25% four times in five, though small ones can be far off."}, "notes": ["The gradients are for atoms at rest. Vzz is the tensor's principal value of largest size. A coupling is the size of eQVzz/h, for the isotope's tabulated quadrupole moment Q (Stone, IAEA, INDC(NDS)-0833, 2021). A site's number counts its element's sites in the structure's order.", "Spin–orbit coupling is left out, which can move the gradients at and beside Te. In our tests it moved some heavy elements' by next to nothing, and Bi's in Bi₂Se₃ by over half."], "caution": "Some of these results are doubtful; see the notes after them.", "values": {"sites": {"Cu1": {"Vzz_1e21_V_per_m2": 0.65, "asymmetry": 0.96, "Vzz_axis": "at 25° to its shortest bond (to Te)", "isotope": "63Cu", "quadrupole_coupling_size_MHz": 3.46, "highest_NQR_line_MHz": 1.98}, "Cu2": {"Vzz_1e21_V_per_m2": -1.68, "asymmetry": 0.71, "Vzz_axis": "at 85° to its shortest bond (to Te)", "isotope": "63Cu", "quadrupole_coupling_size_MHz": 8.96, "highest_NQR_line_MHz": 4.85}, "As": {"Vzz_1e21_V_per_m2": -0.59, "asymmetry": 0.71, "isotope": "75As", "quadrupole_coupling_size_MHz": 4.44, "highest_NQR_line_MHz": 2.4}, "Te1": {"Vzz_1e21_V_per_m2": 60.4, "asymmetry": 0.07}, "Te2": {"Vzz_1e21_V_per_m2": 59.3, "asymmetry": 0.05}, "Te3": {"Vzz_1e21_V_per_m2": 57.6, "asymmetry": 0.07}}}, "structure": {"cell": {"a": 8.369, "b": 7.188, "c": 6.92}, "sites": [["Cu", "2a", 0, 0.1645, 0], ["Cu", "4b", 0.249, 0.3284, 0.4985], ["As", "2a", 0, 0.8313, 0.5001], ["Te", "2a", 0, 0.1773, 0.6336], ["Te", "2a", 0, 0.8301, 0.1123], ["Te", "4b", 0.2387, 0.3431, 0.1332]], "relaxed_in": "r²SCAN+rVV10", "starting_structure": "a calculated one from the Alexandria database"}, "ground_state": {"method": "r²SCAN+rVV10", "program": "dft", "energy_above_hull_meV_per_atom": 24, "magnetic_order": "none"}, "notes_on_the_results": {"notes": ["At Cu1, a coarser mesh of k-points changes the gradient by 11%.", "By Löwdin's projections, Cu1's d orbitals hold 9.78 electrons, and dxy + dx²−y² − (dxz + dyz)/2 − dz² is +0.02, with z along the axis of Vzz; Cu2's d orbitals hold 9.78 electrons, and dxy + dx²−y² − (dxz + dyz)/2 − dz² is −0.03, with z along the axis of Vzz. These counts move charge from anions to cations, so they compare only between sites with like neighbours, and to about 0.03 electron. A positive imbalance makes Vzz more positive, but uneven p orbitals, which aren't counted, often outweigh it.", "At As, Te1, Te2 and Te3, a coarser mesh of k-points may change the gradient by up to a quarter, or by 0.04 × 10²¹ V/m² where it is small.", "Where the asymmetry is near 1, Vzz's sign and axis say little.", "The remaining notes are on the crystal's structure and ground state.", "Another structure of this formula, one built by analogy with a form of Cu₃AsSe₄, in space group I-42m, lies 11 meV per atom below the crystal."]}, "run_times": {"this_property": ["r²SCAN+rVV10 single point with electric field gradients, 2 runs (16 atoms): 33 s (200 k-points) and 44 s (490 k-points) on 16 vCPUs (AMD EPYC).", "r²SCAN+rVV10 single point (16 atoms, 200 k-points): 47 s on 16 vCPUs (AMD EPYC).", "Together these used 33 vCPU-minutes."]}}